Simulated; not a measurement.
{"series": "WCl* → W* + Cl* on tetragonal WSi₂(112)", "what_changes": "the layer that covers the face", "about": "These values are gathered from the members' own records, and the series may have further members that aren't given here. A pair of members is compared in the methods that have both. The methods disagree on it if two put it in opposite orders, each by more than any stated margin, and it's otherwise too close to tell if one is within that margin. Signs are counted likewise. A percentage is null where the mean size is within the margin. Agreement between methods doesn't show that they're right.", "quantities": [{"quantity": "the top above the reactants, in eV", "methods_and_checks": ["Plane-wave PAW DFT. rev-vdW-DF2 made the structures and vibrations, from starts that learned potentials proposed, and r²SCAN+rVV10, optB88-vdW and RPBE are single points on those structures. optB88-vdW is close kin to rev-vdW-DF2, so their agreement shows little. RPBE has no dispersion, so it binds large fragments too weakly, to the slab and to each other. A star marks what is adsorbed. Energies are electronic, with no zero-point energy unless they say so. PET-MAD ran with D3 dispersion. A covered cell keeps its whole layer, and no barrier to getting through that is counted. Against 15 barriers of small molecules on Ru, Rh, Ir and NiAl, derived from measurements (three are those of functionals that match molecular beams, one of them RPBE), the mean absolute error was 0.41 eV (46% of the mean size) in rev-vdW-DF2, 0.50 (55%) in r²SCAN+rVV10, 0.35 (39%) in optB88-vdW and 0.16 (18%) in RPBE. On average rev-vdW-DF2 put the 7 from the gas 0.56 eV (77%) too low, the 5 splittings on the surface 0.29 eV (31%) too low and the 3 recombinations 0.28 eV (22%) too high. In rev-vdW-DF2, 29 differences between them of over 0.2 eV (0.87 on average) were 58% off, and 86% had the right sign. So rev-vdW-DF2 missed our pass mark (0.2 eV and 25%, with differences under 50% off and 85% right in sign). RPBE met it. Trends between faces are barely tested. No measured case had a halogen, a precursor or a large ligand, or was on Mo or a silicide. That check is of clean faces. Among spectators only two values were checked, water's binding among O on Ru and CO's barrier to burning among O on Rh (with 0.44 of a layer, against the measured 0.5), and the mean absolute error was 0.18 eV (20% of the mean size) in rev-vdW-DF2, 0.33 (37%) in r²SCAN+rVV10, 0.18 (21%) in optB88-vdW and 0.27 (30%) in RPBE. These are too few for a pass."], "members": [{"member": "none", "rev-vdW-DF2": 1.38, "r²SCAN+rVV10": 1.53, "optB88-vdW": 1.37, "RPBE": 1.49}, {"member": "I*, 6 in the cell, or 4.8 a nm²", "note": "Its own record lists doubts. ", "rev-vdW-DF2": 0.39, "r²SCAN+rVV10": 0.31, "optB88-vdW": 0.41, "RPBE": 0.49}, {"member": "Si*, 15 in the cell, or 12.1 a nm²", "note": "Its own record lists doubts.", "rev-vdW-DF2": 0.49, "r²SCAN+rVV10": 0.4, "optB88-vdW": 0.47, "RPBE": 0.41}, {"member": "O*, 18 in the cell, or 14.5 a nm²", "note": "On the lowest proposed path DFT found no saddle, and its products relaxed straight back to the reactants. The path may rise further, so the barrier is a lower bound for it. Its own record lists doubts. ", "r²SCAN+rVV10": 1.11, "optB88-vdW": 0.98, "RPBE": 1.21}]}]}